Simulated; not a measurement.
{"material": "NiAl(110) on Si₃N₄(10−10) (α-silicon nitride structure)", "family": "metal films on ceramics with which they would react", "design": {"metal": "NiAl(110)", "substrate": "alpha-Si3N4(10-10)"}, "interface": "NiAl(110) on Si₃N₄(10−10) (α-silicon nitride structure)", "metal_structure": "caesium chloride", "model": "A clean film on a clean face, at 0 K. It is strained to a common cell with at least six of its atoms to a layer, and never to a smaller one or a multiple of that, even where the two lattices match, so it usually meets the face at many different sites. The work of adhesion is the work to part them, or twice the metal's surface energy if that is less. The contact angle follows from it by the Young–Dupré equation.", "method": "r²SCAN+rVV10 with PAW, in the DFT code. The learned potential PET-MAD searched for the face's reconstruction and the film's placing, and DFT relaxed the lowest that it found, with the ceramic's lower half held and the film's outer layers rigid. There is no dipole correction. The search had left different reconstructions on the slab's top and its underside, and the film was laid on each. The first is the top's, and the second is the underside's, copied to the top. The work is counted from the more stable interface, which is the first, to the lower of the two bare slabs and of the two free films. The structures, the distances and the work before the sides relax are that interface's. The ceramic's surface energy is that of a slab with the lower of those two reconstructions on both sides, by r²SCAN+rVV10, with its own PAW datasets and a smooth cutoff centred on 510 eV. The metal's surface energy is for the film's own strain, by r²SCAN+rVV10, with its own PAW datasets and a smooth cutoff centred on 480 eV. The crystal was strained in the plane as the film is, and its planes' spacing was relaxed. A slab of eight such planes, with one cell in the plane and so no room to reconstruct, was relaxed, and counted from that crystal. With no strain that method gives 2.00 J/m², against 2.00 at 450 eV in the DFT code. Each material's crystal and the ceramic's surface energy were calculated once beforehand, and aren't among this design's timed runs. The crystals are from the DFT code.", "check_against_measurements": {"summary": "This method failed its check. On 45 pairs that would react, changes in the work of adhesion were 1.3 J/m² from those of liquid drops, mostly read at second hand, where 0.45 was allowed and predicting none gives 0.94. Under half of the large changes had the right sign. The drops' works were divided by 0.78, for temperature. A real drop lies on the products of its reaction, while this film lies on the unreacted crystal. The angle was not scored, and the height and any barrier are unchecked.", "properties": {}}, "warnings": ["The film is perfectly ordered, and none of its elements is let gather at a face. Its contact angle is only formal."], "caution": "Some of these results are doubtful; see the notes after them.", "work_of_adhesion_J_per_m2": 1.79, "work_to_part_J_per_m2": 1.79, "work_to_part_before_sides_relax_J_per_m2": 3.46, "work_to_part_by_PET_MAD_J_per_m2": null, "given_back_as_sides_relax_J_per_m2": null, "contact_angle_degrees": 93, "metal_surface_energy_J_per_m2": 1.89, "ceramic_surface_energy_mean_of_both_faces_J_per_m2": 2.9, "first_layer_above_highest_ceramic_atom_angstrom": 1.94, "first_layer_to_nearest_ceramic_atom": {"Al–Si": {"least_angstrom": 2.48, "mean_angstrom": 2.8, "film_atoms": 4, "film_atoms_near_the_least": 3, "near_means_within_angstrom": 0.35}, "Al–N": {"least_angstrom": 1.88, "mean_angstrom": 2.62, "film_atoms": 4, "film_atoms_near_the_least": 2, "near_means_within_angstrom": 0.35}, "Ni–Si": {"least_angstrom": 2.28, "mean_angstrom": 2.8, "film_atoms": 4, "film_atoms_near_the_least": 1, "near_means_within_angstrom": 0.35}, "Ni–N": {"least_angstrom": 2.8, "mean_angstrom": 2.96, "film_atoms": 4, "film_atoms_near_the_least": 4, "near_means_within_angstrom": 0.35}}, "in_the_top_angstrom_of_a_cell_of_the_bare_face": "5 N and 3 Si, for the reconstruction under the film", "area_angstrom2": 43.5, "film_principal_strains": [-0.0175, -0.042], "angle_as_laid_between_film_shortest_in_plane_bond_and_face_shortest_repeat_degrees": 54.1, "k_mesh": [5, 3, 1], "electron_barrier_with_HSE06_edges_eV": 4.22, "ceramic_HSE06_gap_on_its_mesh_eV": 6.14, "barrier_range_over_the_middle_atoms_eV": 0.54, "barrier_definition": "The bulk's HSE06 conduction edge, lined up on the electrostatic potential at the slab's middle atoms, less the slab's r²SCAN+rVV10 Fermi level. The range is the span of those atoms' line-ups. That span is between single sites of a thin, relaxed slab, and isn't the mean's error. In 173 test designs the innermost atoms alone moved the mean by at most about 0.25 eV.", "crystals": ["Si₃N₄ is indexed in P31c, with a = 7.742 Å, c = 5.614 Å, as DFT relaxed it. It started from the Materials Project's entry mp-2245, which PET-MAD relaxed first.", "NiAl is indexed in Pm-3m, with a = 2.857 Å, as DFT relaxed it. It started from the Crystallography Open Database's entry 9008802, which PET-MAD relaxed first."], "structure_relaxed_by_PET_MAD": {"cell_angstrom": [[0.0, 5.614, 0.0], [-7.742, 0.0, 0.0], [0.0, 0.0, 31.344]], "elements": ["Si", "Si", "N", "N", "N", "N", "N", "Si", "Si", "Si", "Si", "N", "N", "N", "N", "N", "N", "Si", "Si", "Si", "Si", "N", "N", "N", "N", "N", "Si", "Si", "Si", "Si", "N", "N", "N", "N", "N", "Si", "Si", "Si", "Si", "N", "N", "N", "N", "N", "N", "Si", "Si", "Si", "Si", "N", "N", "N", "N", "N", "Si", "Si", "Al", "Al", "Al", "Al", "Ni", "Ni", "Ni", "Ni", "Al", "Al", "Al", "Al", "Ni", "Ni", "Ni", "Ni", "Al", "Al", "Al", "Al", "Ni", "Ni", "Ni", "Ni", "Al", "Al", "Al", "Al", "Ni", "Ni", "Ni", "Ni"], "positions_angstrom": [[-2.397, 2.64, 6.534], [-4.316, 4.49, 6.71], [-6.486, 2.674, 5.5], [-5.366, 0.078, 5.989], [-3.924, 2.968, 5.928], [-1.309, 1.409, 6.053], [-1.311, 3.94, 6.152], [-0.106, 2.694, 6.346], [-1.415, 5.501, 6.854], [-6.213, 0.022, 7.577], [-5.227, 1.82, 6.013], [-3.04, 5.444, 7.486], [-5.354, 4.26, 8.086], [-0.1, 5.583, 8.052], [-7.652, 2.735, 8.14], [-5.274, 1.491, 8.033], [-2.644, 2.432, 8.268], [-3.626, 1.061, 8.594], [-6.079, 2.876, 8.725], [-1.23, 2.677, 9.21], [-0.337, 5.523, 9.775], [-1.194, 1.302, 10.279], [-1.208, 4.09, 10.213], [-3.872, 0.802, 10.279], [-6.017, 2.644, 10.432], [-6.566, 5.425, 10.652], [-5.442, 1.1, 10.974], [-2.522, 1.1, 11.358], [-6.393, 3.907, 11.523], [-1.584, 3.882, 11.897], [-2.732, 2.616, 12.201], [-2.2, 5.412, 12.452], [-7.749, 3.579, 12.552], [-5.077, 1.317, 12.657], [-5.118, 4.126, 12.682], [-4.2, 2.746, 13.14], [-5.182, 5.546, 13.664], [-2.233, 5.543, 14.173], [-7.555, 3.904, 14.243], [-6.734, 5.444, 14.424], [-1.45, 4.115, 14.779], [-3.843, 5.575, 14.753], [-3.935, 2.787, 14.863], [-1.432, 1.341, 14.734], [-6.768, 2.644, 15.146], [-7.554, 1.099, 15.261], [-2.285, 2.722, 15.422], [-5.273, 2.801, 16.016], [-4.054, 5.562, 16.451], [-5.098, 1.294, 16.907], [-5.255, 4.338, 16.887], [0.016, 0.546, 16.908], [-2.241, 2.43, 17.104], [-2.737, 5.366, 17.493], [-1.5, 0.953, 17.665], [-6.207, 5.705, 17.588], [-3.124, 2.821, 18.736], [-7.205, 2.705, 19.707], [-3.262, 5.502, 19.369], [-7.25, 5.508, 19.858], [-5.22, 4.097, 19.618], [-1.403, 4.056, 19.969], [-5.231, 1.29, 19.616], [-1.417, 1.336, 19.899], [-5.211, 2.707, 21.67], [-1.374, 2.71, 21.858], [-5.215, 5.521, 21.698], [-1.378, 5.515, 21.842], [-3.312, 4.118, 21.724], [-7.143, 4.108, 21.843], [-3.304, 1.301, 21.717], [-7.17, 1.316, 21.826], [-3.296, 2.709, 23.824], [-7.168, 2.709, 23.824], [-3.296, 5.516, 23.824], [-7.168, 5.516, 23.824], [-5.232, 4.112, 23.824], [-1.361, 4.112, 23.824], [-5.232, 1.305, 23.824], [-1.361, 1.305, 23.824], [-5.232, 2.709, 25.844], [-1.361, 2.709, 25.844], [-5.232, 5.516, 25.844], [-1.361, 5.516, 25.844], [-3.296, 4.112, 25.844], [-7.168, 4.112, 25.844], [-3.296, 1.305, 25.844], [-7.168, 1.305, 25.844]]}, "structure_relaxed_by_DFT": {"cell_angstrom": [[0.0, 5.614, 0.0], [-7.742, 0.0, 0.0], [0.0, 0.0, 31.344]], "elements": ["Si", "Si", "N", "N", "N", "N", "N", "Si", "Si", "Si", "Si", "N", "N", "N", "N", "N", "N", "Si", "Si", "Si", "Si", "N", "N", "N", "N", "N", "Si", "Si", "Si", "Si", "N", "N", "N", "N", "N", "Si", "Si", "Si", "Si", "N", "N", "N", "N", "N", "N", "Si", "Si", "Si", "Si", "N", "N", "N", "N", "N", "Si", "Si", "Al", "Al", "Al", "Al", "Ni", "Ni", "Ni", "Ni", "Al", "Al", "Al", "Al", "Ni", "Ni", "Ni", "Ni", "Al", "Al", "Al", "Al", "Ni", "Ni", "Ni", "Ni", "Al", "Al", "Al", "Al", "Ni", "Ni", "Ni", "Ni"], "positions_angstrom": [[-2.397, 2.64, 6.534], [-4.316, 4.49, 6.71], [-6.486, 2.674, 5.5], [-5.366, 0.078, 5.989], [-3.924, 2.968, 5.928], [-1.309, 1.409, 6.053], [-1.311, 3.94, 6.152], [-0.106, 2.694, 6.346], [-1.415, 5.501, 6.854], [-6.213, 0.022, 7.577], [-5.227, 1.82, 6.013], [-3.04, 5.444, 7.486], [-5.354, 4.26, 8.086], [-0.1, 5.583, 8.052], [-7.652, 2.735, 8.14], [-5.274, 1.491, 8.033], [-2.644, 2.432, 8.268], [-3.626, 1.061, 8.594], [-6.079, 2.876, 8.725], [-1.23, 2.677, 9.21], [-0.337, 5.523, 9.775], [-1.194, 1.302, 10.279], [-1.208, 4.09, 10.213], [-3.872, 0.802, 10.279], [-6.017, 2.644, 10.432], [-6.566, 5.425, 10.652], [-5.442, 1.1, 10.974], [-2.522, 1.1, 11.358], [-6.393, 3.907, 11.523], [-1.586, 3.881, 11.895], [-2.734, 2.615, 12.201], [-2.207, 5.41, 12.451], [-7.752, 3.586, 12.551], [-5.08, 1.316, 12.656], [-5.119, 4.125, 12.68], [-4.204, 2.744, 13.135], [-5.186, 5.544, 13.66], [-2.239, 5.541, 14.17], [-7.561, 3.907, 14.239], [-6.74, 5.447, 14.42], [-1.456, 4.115, 14.78], [-3.846, 5.57, 14.75], [-3.943, 2.784, 14.859], [-1.443, 1.343, 14.726], [-6.776, 2.647, 15.143], [-7.566, 1.104, 15.243], [-2.293, 2.721, 15.416], [-5.278, 2.795, 16.012], [-4.067, 5.555, 16.445], [-5.121, 1.275, 16.881], [-5.269, 4.334, 16.879], [-0.003, 0.558, 16.886], [-2.257, 2.436, 17.101], [-2.759, 5.382, 17.506], [-1.505, 0.96, 17.667], [-6.235, 5.7, 17.567], [-3.088, 2.846, 18.742], [-7.177, 2.704, 19.696], [-3.22, 5.519, 19.38], [-7.217, 5.514, 19.837], [-5.167, 4.08, 19.673], [-1.367, 4.062, 19.966], [-5.192, 1.31, 19.678], [-1.387, 1.35, 19.906], [-5.215, 2.706, 21.676], [-1.369, 2.714, 21.846], [-5.213, 5.519, 21.701], [-1.379, 5.518, 21.82], [-3.306, 4.115, 21.671], [-7.148, 4.115, 21.83], [-3.307, 1.303, 21.697], [-7.17, 1.311, 21.816], [-3.288, 2.71, 23.804], [-7.159, 2.71, 23.804], [-3.288, 5.517, 23.804], [-7.159, 5.517, 23.804], [-5.224, 4.113, 23.804], [-1.353, 4.113, 23.804], [-5.224, 1.306, 23.804], [-1.353, 1.306, 23.804], [-5.224, 2.71, 25.824], [-1.353, 2.71, 25.824], [-5.224, 5.517, 25.824], [-1.353, 5.517, 25.824], [-3.288, 4.113, 25.824], [-7.159, 4.113, 25.824], [-3.288, 1.306, 25.824], [-7.159, 1.306, 25.824]]}, "notes_on_the_results": {"warnings": ["The first layer has been pulled out of shape. For 1 of its 4 Al, the nearest atom of the film's other layers is 3.20 Å away, against 2.46 Å as it was laid. Parting the film just behind that layer wasn't calculated.", "The film lies on a reconstruction that, when bare, is 0.28 J/m² above the other. The work to part assumes that the face has time to rebuild as it's bared, and would be 2.07 J/m² if it hadn't. A film that is laid cold may stay on the lower reconstruction, where it takes 1.18 J/m² to part.", "The face's reconstructions come from short searches, so the film or the bare face may prefer yet another.", "To fit the cell, the film's area is reduced by over 5%. The metal's surface energy is that strained film's. The comparison with measurements used unstrained ones, so it doesn't test this one.", "The work to part, the contact angle and any cap on the work of adhesion are the strained film's too. A thick film or a drop would shed the strain, and its values would need a less strained cell.", "By PET-MAD's energies of known phases, these two would react, by 0.14 eV an atom. This is their contact before any new phase has grown."], "why_null": "work_to_part_by_PET_MAD_J_per_m2 and given_back_as_sides_relax_J_per_m2 weren't calculated for the slabs that give the work to part."}, "run_times": ["search of a film's placings with PET-MAD (88 atoms): 56 s on 16 vCPUs (Intel Xeon).", "r²SCAN+rVV10 relaxation of a slab, 5 runs (32 to 88 atoms): 44 to 336 s each on 16 vCPUs (AMD EPYC, Intel Xeon).", "r²SCAN+rVV10 single point of a bare slab, 2 runs (56 atoms): 22 to 29 s each on 16 vCPUs (Intel Xeon).", "r²SCAN+rVV10 single point of a bare film in the DFT code, 2 runs (32 atoms): 21 to 31 s each on 16 vCPUs (Intel Xeon).", "r²SCAN+rVV10 single point of a joined cell, 2 runs (88 atoms): 45 to 103 s each on 16 vCPUs (Intel Xeon).", "r²SCAN+rVV10 single point of a crystal (28 atoms): 23 s on 16 vCPUs (Intel Xeon).", "HSE06 single point of a crystal (28 atoms): 81 s on 16 vCPUs (Intel Xeon).", "search of a film's placings with PET-MAD (88 atoms): 60 s on 16 vCPUs (AMD EPYC).", "r²SCAN+rVV10 relaxation of a joined cell (88 atoms): 235 s on 16 vCPUs (Intel Xeon).", "r²SCAN+rVV10 relaxation of a bare slab, 2 runs (56 atoms): 66 to 192 s each on 16 vCPUs (Intel Xeon).", "r²SCAN+rVV10 relaxation of a bare film in the DFT code, 2 runs (32 atoms): 44 to 142 s each on 16 vCPUs (AMD EPYC, Intel Xeon).", "r²SCAN+rVV10 relaxation of a metal's crystal and slab, 2 runs (16 atoms): 19 to 25 s each on 16 vCPUs (AMD EPYC)."]}